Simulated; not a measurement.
{"formula": "CsPuGeSe3", "space_group": "P2_1/m", "property": "relaxed structure and formation energy", "method": {"name": "r²SCAN+rVV10", "program": "dft", "known_error": "On compounds of Pa to Cm in our tests, with or without rVV10, it missed over 50 measured formation enthalpies by 0.07 to 0.08 eV per atom and 147 volumes by 2.2% on average."}, "notes": ["A learned potential took the relaxation's first steps, and DFT finished it. No distortion of lower symmetry was looked for, except any that an order of spins or orbitals brings, so the crystal may be unstable against one.", "The values with spin–orbit coupling rest on a further run, with no atom moved and the spins started along c. All the others leave it out. With Pa to Cm we haven't tested the coupling's effect on the formation energy against measurement, and it can differ much between functionals and between programs.", "The hull is built from a list of measured and predicted phases of these elements, in the same method. Most of those were relaxed by a learned potential and then loosely by DFT, which in a few left the potential's cell as it was.", "In our tests the cohesive energies of Th to Cm missed by up to 1 eV per atom.", "The density takes Pu's mass number as 244.", "A label such as Se1 counts that element's sites, in the structure's order.", "Our list of phases has no other structure of this formula, so none was compared.", "A partly filled 5f shell has several states in r²SCAN, and a calculation can end in one that is up to 0.1 eV per atom above the lowest, with another gap and another ranking of the magnetic orders.", "The moments on plutonium are the spins alone, without the orbital moment, which opposes the spin and is usually as large or larger. The real moments on plutonium, and their order, may be quite different, or they may vanish. With five 5f electrons plutonium's real moment is about 1 μB at most, and with six it is zero, so a larger spin here doesn't mean a larger real moment.", "Plutonium has no stable isotope, so this crystal is radioactive.", "Its two gaps alone don't show whether spin–orbit coupling has inverted the bands.", "With spin–orbit coupling a gap in r²SCAN+rVV10 is usually too narrow, unless the bands are inverted, so it needn't be nearer the real one than the gap without.", "r²SCAN+rVV10 can choose the wrong magnetic order, or give one to a crystal that really has none."], "caution": "Some of these results are doubtful; see the notes after them.", "values": {"formation_energy_eV_per_atom": -1.291, "energy_above_hull_meV_per_atom": 48, "cohesive_energy_eV_per_atom": 4.07, "band_gap_eV": 0.54, "gap_is_direct": false, "least_direct_gap_eV": 0.56, "density_g_per_cm3": 5.67, "volume_Å3_per_atom": 33.52, "magnetic_order": "ferromagnetic", "kind_of_order_is_decided_in_this_method": false, "net_moment_μB_per_formula_unit": 5.0, "formation_energy_with_spin_orbit_eV_per_atom": -1.275, "band_gap_with_spin_orbit_eV": 0.34, "dimensions_of_bonding": 3, "is_polar": false, "nearest_neighbours_Å": {"Ge–Se": 2.44, "Pu–Se": 2.89, "Cs–Se": 3.6}, "neighbours": {"Cs": "7 Se at 3.60 to 3.80 Å and 1 Ge at 3.67 Å", "Pu": "6 Se (3 at 2.89, 2 at 2.94 and 1 at 2.96 Å) [PuSe₆ octahedron, angles 83 to 97°]", "Ge": "3 Se (1 at 2.44 and 2 at 2.65 Å) [GeSe₃ trigonal pyramid]", "Se1": "1 Ge at 2.44 Å, 2 Pu at 2.94 Å and 2 Cs at 3.67 Å", "Se2": "3 Pu at 2.89 Å and 2 Cs at 3.60 Å", "Se3": "2 Ge at 2.65 Å (101° apart), 1 Pu at 2.96 Å and 3 Cs (1 at 3.77 and 2 at 3.80 Å)"}, "shortest_distances_of_other_pairs_Å": {"Ge–Ge": 2.99, "Pu–Ge": 3.82}, "lowest_mixture_of_other_formulas": [{"formula": "Cs2GeSe3", "space_group": "C2/m", "share_of_atoms": 0.5, "formation_energy_eV_per_atom": -1.071, "structure_is_from": "the Materials Project"}, {"formula": "Pu2Se3", "space_group": "Pnma", "share_of_atoms": 0.417, "formation_energy_eV_per_atom": -1.929, "structure_is_from": "the Materials Project"}, {"formula": "Ge", "share_of_atoms": 0.083}], "energy_above_that_mixture_meV_per_atom": 48}, "structure": {"cell": {"a": 9.092, "b": 4.085, "c": 11.572, "beta": 110.61}, "sites": [["Cs", "2e", 0.2402, 0.25, 0.2842], ["Pu", "2e", 0.64, 0.25, 0.1583], ["Ge", "2e", 0.1245, 0.25, 0.5578], ["Se", "2e", 0.1117, 0.25, 0.7648], ["Se", "2e", 0.5992, 0.25, 0.8988], ["Se", "2e", 0.682, 0.25, 0.4236]], "relaxed_in": "r²SCAN+rVV10", "before_relaxation": {"source": "a calculated one from the Alexandria database", "space_group": "P2_1/m", "cell": {"a": 9.259, "b": 4.178, "c": 11.543, "beta": 111.02}, "sites": [["Cs", "2e", 0.2378, 0.25, 0.2787], ["Pu", "2e", 0.6427, 0.25, 0.1561], ["Ge", "2e", 0.1297, 0.25, 0.5645], ["Se", "2e", 0.1187, 0.25, 0.7778], ["Se", "2e", 0.5854, 0.25, 0.8951], ["Se", "2e", 0.6842, 0.25, 0.4184]]}}, "notes_on_the_results": {"notes": ["Through its 6 Se, Pu shares edges with 4 Pu and 2 Ge. Through its 3 Se, Ge shares edges with 2 Pu, and corners with 2 Ge (Ge–Se–Ge 101°). That count leaves out Cs.", "The formation energy is relative to bcc Cs, distorted δ-Pu (not its usual form, antiferromagnetic in r²SCAN+rVV10, unlike the real metal), diamond Ge and trigonal Se.", "The magnetic order is undecided, since the lowest states are too close to rank with confidence.", "The gap depends on the order: in r²SCAN+rVV10 and on the same k-points, another state, with opposed spins and no net moment, has a gap that is 0.07 eV wider.", "The band gap runs from the top of the valence bands at the zone-boundary point k = (0, 0, 0.5) in the majority spin to the bottom of the conduction bands at Γ in the other. At their nearest, the two edges' k-points lie 0.29 Å⁻¹ apart. The least direct gap within one spin lies at the zone-boundary point k = (0, 0, 0.5). r²SCAN puts the filled 5f levels of plutonium too high and the empty ones too low, so the real gap may be much wider than r²SCAN's. Here k is in the reciprocal axes of the conventional cell."]}, "run_times": {"relaxation_and_ground_state": ["The learned potential PET-OMat, first guess at the structure, which DFT may not use (12 atoms): 10 s on 4 vCPUs (AMD EPYC).", "r²SCAN+rVV10 single point (12 atoms, 30 k-points, spin-polarised): 15 min on 4 vCPUs (Intel Xeon).", "r²SCAN+rVV10 single point, 21 runs (spin-polarised): from 28 s (12 atoms, 36 k-points, light settings) to 22 min (12 atoms, 128 k-points) on 16 vCPUs, summing to 88 min.", "r²SCAN+rVV10 relaxation, with its SCF unconverged (12 atoms, 120 k-points, spin-polarised): 4.4 min on 16 vCPUs (Intel Xeon).", "r²SCAN+rVV10 relaxation (12 atoms, 120 k-points, spin-polarised, 8 steps): 26 min on 32 vCPUs (Intel Xeon).", "r²SCAN+rVV10 relaxation, 3 runs (24 atoms, spin-polarised): from 3.6 min (24 k-points, 5 steps) to 62 min (60 k-points, 4 steps) on 16 vCPUs, summing to 90 min.", "r²SCAN+rVV10 single point with band energies, 3 runs (12 atoms, spin-polarised): from 1.8 min (96 k-points, bands at 14 k-points) to 2.2 min (96 k-points, bands at 188 k-points) on 16 vCPUs (AMD EPYC), summing to 6.1 min.", "r²SCAN+rVV10+SOC single point with band energies, 2 runs (12 atoms, 36 k-points): 27 min (with a search for the band edges over many further k-points) and 37 min (bands at 19 k-points) on 16 vCPUs.", "Together these used 82 vCPU-hours."]}}